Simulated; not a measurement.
{"formula": "NaScSnBr6", "space_group": "P-31c", "property": "electric field gradients and quadrupole couplings", "method": {"name": "r²SCAN+rVV10", "program": "dft", "known_error": "In our tests on 74 crystals, 83 quadrupole couplings of various elements lay typically 10% from the measured ones, and within 25% four times in five, though small ones can be far off."}, "notes": ["The gradients are for atoms at rest. Vzz is the tensor's principal value of largest size. A coupling is the size of eQVzz/h, for the isotope's tabulated quadrupole moment Q (Stone, IAEA, INDC(NDS)-0833, 2021).", "Spin–orbit coupling is left out, which can move the gradients at and beside Sn. In our tests it moved some heavy elements' by next to nothing, and Bi's in Bi₂Se₃ by over half.", "The remaining notes are on the crystal's structure and ground state.", "The gap of a halide in r²SCAN+rVV10 is typically 25 to 35% too narrow, by our tests."], "values": {"sites": {"Na": {"Vzz_1e21_V_per_m2": 0.129, "asymmetry": 0.0, "isotope": "23Na", "quadrupole_coupling_size_MHz": 0.324, "highest_NQR_line_MHz": 0.162}, "Sc": {"Vzz_1e21_V_per_m2": -0.069, "asymmetry": 0.0, "isotope": "45Sc", "quadrupole_coupling_size_MHz": 0.367, "highest_NQR_line_MHz": 0.079}, "Sn": {"Vzz_1e21_V_per_m2": 0.33, "asymmetry": 0.0}, "Br": {"Vzz_1e21_V_per_m2": 18.4, "asymmetry": 0.62, "Vzz_axis": "at 28° to its shortest bond (to Sc)", "isotope": "79Br", "quadrupole_coupling_size_MHz": 137, "highest_NQR_line_MHz": 73.1}}}, "structure": {"cell": {"a": 7.086, "c": 12.569}, "sites": [["Na", "2c", "1/3", "2/3", 0.25], ["Sc", "2d", "2/3", "1/3", 0.25], ["Sn", "2b", 0, 0, 0], ["Br", "12i", 0.0247, 0.3645, 0.6276]], "relaxed_in": "r²SCAN+rVV10", "starting_structure": "a calculated one from the Alexandria database"}, "ground_state": {"method": "r²SCAN+rVV10", "program": "dft", "energy_above_hull_meV_per_atom": 40, "magnetic_order": "none"}, "notes_on_the_results": {"notes": ["By Löwdin's projections, Br's p orbital along the axis of Vzz holds 1.70 electrons, and the two across it 1.88 each on average. These counts move charge from anions to cations, so they compare only between sites with like neighbours, and to about 0.03 electron. In our tests an imbalance of under 0.2 electron followed the gradient poorly."]}, "run_times": {"this_property": ["r²SCAN+rVV10 single point with electric field gradients (18 atoms, 75 k-points): 25 s on 4 vCPUs (Intel Xeon).", "r²SCAN+rVV10 single point (18 atoms, 75 k-points): 46 s on 4 vCPUs (Intel Xeon).", "Together these used 4.7 vCPU-minutes."]}}